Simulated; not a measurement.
{"reaction": "[Y(NH₂OH)(H₂O)₇]³⁺ ⇌ [Y(NH₂O)(H₂O)₆]²⁺ + H₂O + H⁺", "what": "Loss of a proton from Y(III) with 1 × hydroxylamine, at a net charge of +3", "ligand": {"name": "hydroxylamine", "as_a_neutral_molecule": "NH₂OH", "SMILES_without_its_movable_protons,_and_with_its_donors_numbered": "[NH2:1][O-:2]"}, "about": "An equilibrium in water at 25 °C and infinite dilution, of the sort that decides what wet etches, cleans and polishes dissolve and keep in solution. A complex here has one central atom, and is given in its lowest form found, with whatever number of bound waters that has. Ions and ligands are crossed to fill series, so many of these species would really precipitate, polymerise or react further, or form too slowly to be seen, and none of that is considered.", "series": ["Loss of a proton from M(III) with 1 × hydroxylamine, at a net charge of +3", "Loss of a proton from Y(III) with 1 × L, at a net charge of +3", "Loss of a proton from Y(III) with n × hydroxylamine, at a net charge of +3", "Loss of a proton from Y(III) with 1 × hydroxylamine, at a net charge of q"], "method": {"solvent": "There are two models of the water, both inside a continuum. The fuller one gives each solute 12 explicit outer waters, beyond any that are bound to its centre. The other has no outer waters. The continuum has no hydrogen bonds, and hydrates small or highly charged ions too weakly, so without outer waters a reaction that neutralises charge is often too favourable by many powers of ten.", "structures": "The learned potential OrbMol-v2, with a cheap continuum and corrections from DFT, searched the number of bound waters, the donors, the protons' places, the shape and the conformation. The lowest forms were then relaxed in B3LYP-D4 by PySCF, in C-PCM water with SMD's radii, with def2-SVP on H to F, def2-TZVP on heavier atoms (less the main groups' f functions), and diffuse functions on N, chalcogens and halogens. They were ranked by their free energy in ωB97M-V, the main method, less 8 kJ/mol for each bound water, which is our estimate of its gain from outer waters. The lowest was given outer waters, as were any close second and any likely form with one or two more bound waters, which may last only among outer ones. The lowest of those was then taken, by that method and the potential's vibrations, or by DFT's own where those were in doubt. It's used in every method. The model with no outer waters uses the form from which that cluster was begun, which needn't be its own lowest. Except under its clusters, a species is described below as it is with no outer waters.", "outer_waters": "The learned potential searched about 250 arrangements of the outer waters on that form, and B3LYP-D4 relaxed the whole of the likeliest cluster in which the solute keeps its protons and ligands. Its vibrations are from one-sided differences of DFT's forces, less the potential's estimate of their anharmonic error. A solute X has the chemical potential of X(H₂O)₁₂, less that of (H₂O)₁₂ at a twelfth of the liquid's concentration. One minimum so stands for the liquid's many arrangements. Bound waters may come off as it relaxes, which leaves more than 12 outer ones, and those further ones are subtracted at water's own chemical potential. The solute's conformation isn't searched again among the waters, so it may keep an inner hydrogen bond that they would really open. A free ligand, or an ion with only water's ligands, usually has the mean of two or three independent searches. Any CCSD(T) value with outer waters is ωB97M-V's, plus what CCSD(T) changes in the reaction without them, in which each proton is for this counted as H₃O⁺ less H₂O. There is none if a species has another form among the waters.", "free_energies": "All methods share the terms for nuclear motion: a rigid rotor with B3LYP-D4's unscaled harmonic vibrations, from differences of its forces, with Grimme's free-rotor entropy for modes under about 100 cm⁻¹. Small imaginary wavenumbers, which waters' nearly free turns often give, count as real. The terms include the spin's multiplicity and the symmetry number, which for a complex and its clusters is that of its donors on the nearest ideal polyhedron, halved if it's chiral and its ligand isn't. A linear complex has the whole molecule's, if that is larger. Other forms, conformers and orbital degeneracy aren't counted. Solutes are at 1 mol/L, and water is the pure liquid.", "energies": "Final energies are single points by PySCF, in the def2-TZVPD basis with density fitting, in SMD's continuum of water at 25 °C, with SMD18's radii for Br and I and at least 2 Å for each metal. Elements past Kr have def2's scalar-relativistic core potentials, and there is no other relativity, no spin–orbit coupling and no counterpoise correction. The second continuum is C-PCM, with 1.2 times the van der Waals radii (1.32 Å for H, and at least 2.4 Å for metals) and no surface tensions. The values in a vacuum are on the same structures. There most ions with two or more negative charges don't bind their last electrons, which only the basis holds in. CCSD(T) is a composite estimate of its basis limit in a vacuum, with ωB97M-V's solvation energy added: Hartree–Fock in quadruple zeta, MP2's correlation extrapolated from triple and quadruple zeta (both by PySCF), and Psi4's DLPNO-CCSD(T) less its local MP2 in triple zeta, with its normal cut-offs, but for a tight one on pairs and looser ones on triples. The bases are jun-cc-pV(n+d)Z for H, B to F and Al to Cl, cc-pwCVnZ for the d block, and aug-cc-pwCVnZ less its highest diffuse shell for the heavier p block, with core potentials from Cu on. The d block's outer cores and the heavier p block's d shells are correlated, and other cores are frozen. On 14 small reactions of ours, the local approximation was 0.014 eV (0.6% of their mean size) from canonical CCSD(T) on average, and at most 0.04 eV (3%), and bound every complex a little too weakly.", "water": "With outer waters, a water molecule's chemical potential is the step from (H₂O)₁₂ to (H₂O)₁₃, by the means of about 16 searches of each. Without them, it's that of one molecule in the continuum, at 55.34 mol/L.", "protons": "With outer waters, the proton's chemical potential is calculated, as the step from (H₂O)₁₂ to H⁺(H₂O)₁₂. Without them it isn't calculated: its hydration free energy is −1112.5 kJ/mol, which Tissandier and colleagues derived from measurements (as given by Kelly, Cramer and Truhlar, J. Phys. Chem. B 111, 408).", "properties": "Charges, spins and Wiberg's bond orders are of ωB97M-V's orbitals in SMD, in intrinsic atomic orbitals that are built on the free atoms' Hartree–Fock orbitals. The frontier levels are that calculation's too, where the lowest empty one is often a diffuse state, and the dipole is about the centre of mass.", "tests": "Of 464 species that were searched again with twice the starts, 13 came out over 14 kJ/mol lower with outer waters, which is 2.5 powers of ten in a constant, and 13 as much higher. The largest fall was 25 kJ/mol. Of 925 searches of outer waters on ions that had several, 1 ended over 25 kJ/mol above their middle one, or the lower of two. Such a stray is left out, but wouldn't be noticed in a complex with a ligand, which nearly always has only one. In 189 reactions with no outer waters, ωB97M-V/def2-QZVPPD was 2.9 kJ/mol from the main method on average (4.2% of their free energies' mean size). In 189 reactions with no outer waters, ωB97M-V by Psi4 was 0.9 kJ/mol from the main method on average (1.3% of their free energies' mean size).", "runs": "The runs below include those on rival forms, whose warnings needn't apply to the forms that are used."}, "results": [{"model": "with 12 outer waters", "equation": "[Y(NH₂OH)(H₂O)₇]³⁺ ⇌ [Y(NH₂O)(H₂O)₆]²⁺ + H₂O + H⁺", "known_error": "Against 183 pKa values of complexes and oxoacids that were measured, or follow from measured constants, ωB97M-V's values with 12 outer waters were 1.6 powers of ten off on average (26% of their mean size), with a mean error of −0.3. The other methods' average misses were: PBE0-D3(BJ) 2.2, r²SCAN-D4 2.6, CCSD(T) 2.1 (on 81). Between like-charged cases that differ only in the ion or the ligand, the 1548 changes were off by 55% of their measured mean size, and 90% of the 1221 of a power of ten or more had the right sign. Within one oxidation state, the 563 changes were off by 80% of their measured mean size, and 85% of the 362 of a power of ten or more had the right sign. The check of ωB97M-V, whose marks were 2 powers of ten, 50% and 85%, was missed. For the 15 with this case's charges, the mean error was −0.6, with a standard deviation of 1.4. Too few have this ion or this ligand to give an error for those.", "scatter": "Independent searches of one solute's outer waters scatter by about 6 kJ/mol, which here is a standard deviation of about 1.4 in the value.", "pKa": {"ωB97M-V": 8.0, "PBE0-D3(BJ)": 5.0, "r²SCAN-D4": 5.7, "CCSD(T)": 7.1}, "agreement": "The 4 methods agree in sign, and span 3.0, or 38% of ωB97M-V's value. They share the structures and the model of the water, whose errors aren't in that spread."}, {"model": "with no outer waters", "equation": "[Y(NH₂OH)(H₂O)₇]³⁺ ⇌ [Y(NH₂O)(H₂O)₆]²⁺ + H₂O + H⁺", "known_error": "Against 184 pKa values of complexes and oxoacids that were measured, or follow from measured constants, ωB97M-V's values with no outer waters were 3.7 powers of ten off on average (61% of their mean size), with a mean error of −1.6. The other methods' average misses were: PBE0-D3(BJ) 3.7, r²SCAN-D4 3.6, LC-ωPBE-D3(BJ) 3.8, CCSD(T) 4.3 (on 98). Between like-charged cases that differ only in the ion or the ligand, the 1583 changes were off by 91% of their measured mean size, and 87% of the 1256 of a power of ten or more had the right sign. Within one oxidation state, the 564 changes were off by 118% of their measured mean size, and 85% of the 363 of a power of ten or more had the right sign. The check of ωB97M-V, whose marks were 2 powers of ten, 50% and 85%, was missed. For the 15 with this case's charges, the mean error was −6.8, with a standard deviation of 3.8. Too few have this ion or this ligand to give an error for those.", "pKa": {"ωB97M-V": 4.2, "PBE0-D3(BJ)": 6.1, "r²SCAN-D4": 5.6, "LC-ωPBE-D3(BJ)": 6.6, "CCSD(T)": 5.0}, "agreement": "The 5 methods agree in sign, and span 2.4, or 57% of ωB97M-V's value. They share the structures and the model of the water, whose errors aren't in that spread.", "in_another_continuum": {"ωB97M-V in C-PCM": 0.2}}], "free_energy's_parts_kJ_per_mol": {"ωB97M-V energy in a vacuum": 383.3, "ωB97M-V SMD solvation": 844.1, "the protons' cited hydration": -1112.5, "B3LYP-D4 nuclear motion, with spin and symmetry": -90.9, "total with no outer waters": 23.9, "ωB97M-V change to the model with outer waters": 21.8, "total with 12 outer waters": 45.7}, "species": [{"species": "[Y(NH₂OH)(H₂O)₇]³⁺", "spin": "singlet", "coordination_number": 8, "shape": "square antiprismatic", "bonds_to_the_centre": [{"donor": "O on N of NH₂OH", "B3LYP-D4_lengths_Å": [2.262], "ωB97M-V_bond_orders": [0.5]}, {"donor": "H₂O", "B3LYP-D4_lengths_Å": [2.398, 2.408, 2.41, 2.412, 2.417, 2.432, 2.47], "ωB97M-V_bond_orders": [0.32, 0.31, 0.32, 0.3, 0.31, 0.29, 0.28]}], "ωB97M-V_charges_e": {"Y": 1.47, "NH₂OH": 0.28, "H₂O, on average": 0.18}, "the_ligands'_movable_protons_are_on": {"amine N": 1}, "most_positive_proton": {"on": "O", "ωB97M-V_charge_e": 0.435, "B3LYP-D4_bond_length_Å": 0.97}, "ωB97M-V_levels_eV": {"highest filled": -10.802, "lowest empty": 0.257}, "ωB97M-V_dipole_D": 6.88, "ωB97M-V_SMD_solvation_energy_kJ_per_mol": -1786.5, "CCSD_T1_diagnostic": 0.0104, "B3LYP-D4_zero_point_energy_kJ_per_mol": 558.9, "symmetry_number": 1, "searched": {"relaxations by the learned potential": 176, "constitutions ranked by DFT": 23, "forms that DFT began to relax": 9}, "other_forms": [{"form": "[Y(NH₂OH)(H₂O)₈]³⁺", "spin": "singlet", "shape": "tricapped trigonal prismatic", "donors": {"O on N of NH₂OH": 1, "H₂O": 8}, "the_ligands'_movable_protons_are_on": {"amine N": 1}, "free_energy_above_it_with_no_outer_waters_kJ_per_mol": {"ωB97M-V": 9.7, "PBE0-D3(BJ)": 16.1, "r²SCAN-D4": 8.3, "LC-ωPBE-D3(BJ)": 17.2}}, {"form": "[Y(NH₂OH)(H₂O)₆]³⁺", "spin": "singlet", "shape": "capped octahedral", "donors": {"O on N of NH₂OH": 1, "H₂O": 6}, "the_ligands'_movable_protons_are_on": {"amine N": 1}, "free_energy_above_it_with_no_outer_waters_kJ_per_mol": {"ωB97M-V": 7.1, "PBE0-D3(BJ)": 1.8, "r²SCAN-D4": 8.5, "LC-ωPBE-D3(BJ)": 0.9}}], "B3LYP-D4_harmonic_wavenumbers_cm⁻¹": "38 51 79 81 90 95 99 109 118 120 123 133 136 140 143 153 156 163 171 202 218 232 239 244 246 259 268 272 277 282 293 301 303 308 320 340 384 391 458 466 480 488 493 513 539 1083 1202 1207 1522 1558 1567 1570 1572 1572 1572 1578 1585 1600 3288 3400 3448 3749 3751 3754 3755 3757 3758 3758 3826 3830 3831 3834 3835 3836 3836", "B3LYP-D4_atoms_Å": "Y 0.000 0.000 0.000; N 0.751 1.173 2.942; O 1.251 0.792 1.711; H -0.107 0.631 3.164; H 0.508 2.176 2.960; O -1.412 1.895 0.472; O 0.126 -0.723 -2.318; O 0.793 1.880 -1.278; O 2.333 -0.459 -0.435; O -2.213 -0.591 -0.754; O 0.224 -2.367 0.318; O -1.257 -0.573 2.047; H 1.446 1.008 3.685; H -1.071 2.638 0.996; H -2.311 1.732 0.798; H 0.828 -0.350 -2.874; H 0.150 -1.681 -2.476; H 0.502 2.779 -1.057; H 1.750 1.938 -1.431; H 2.570 -1.198 -1.019; H 2.909 -0.535 0.343; H -2.834 -1.004 -0.133; H -2.314 -1.070 -1.592; H -0.570 -2.924 0.305; H 0.889 -2.837 -0.211; H -2.188 -0.302 2.106; H -1.230 -1.493 2.355", "forms_compared_with_outer_waters": {"about": "Each is from its own search, and as DFT left it. Their free energies are by ωB97M-V and the learned potential's vibrations, and are unsure by about 10 kJ/mol. ", "forms": [{"form": "[Y(NH₂OH)(H₂O)₇]³⁺", "spin": "singlet", "shape": "square antiprismatic", "donors": {"O on N of NH₂OH": 1, "H₂O": 7}, "the_ligands'_movable_protons_are_on": {"amine N": 1}, "free_energy_kJ_per_mol": 0}, {"form": "[Y(NH₂OH)(H₂O)₈]³⁺", "spin": "singlet", "shape": "tricapped trigonal prismatic", "donors": {"O on N of NH₂OH": 1, "H₂O": 8}, "the_ligands'_movable_protons_are_on": {"amine N": 1}, "free_energy_kJ_per_mol": 12}]}, "its_clusters_with_outer_waters": [{"hydrogen_bonds_given_to_the_outer_waters": 14, "hydrogen_bonds_taken_from_them": 4, "ωB97M-V_charge_on_them_e": 0.67, "B3LYP-D4_bonds_to_the_centre_Å": {"O on N of NH₂OH": [2.429], "H₂O": [2.376, 2.383, 2.394, 2.411, 2.438, 2.445, 2.448]}, "ωB97M-V_chemical_potential_less_that_with_no_outer_waters_kJ_per_mol": -34.3}], "the_first_cluster's_B3LYP-D4_atoms_Å": "Y 0.000 0.000 0.000; N 0.075 1.672 2.842; O 0.965 1.133 1.920; H -0.739 1.027 2.919; H -0.261 2.599 2.537; O -1.388 1.915 0.227; O 0.261 -0.658 -2.286; O 1.164 1.775 -1.213; O 2.319 -0.518 0.172; O -2.175 -0.619 -0.836; O 0.112 -2.428 0.184; O -1.269 -0.525 2.027; H 0.521 1.777 3.765; H -0.985 2.813 0.297; H -2.264 1.979 0.668; H 1.058 -0.346 -2.767; H 0.083 -1.569 -2.620; H 0.593 2.428 -1.695; H 1.695 2.323 -0.585; H 2.866 -0.959 -0.520; H 2.607 -0.856 1.045; H -2.888 -0.531 -0.162; H -2.221 -1.564 -1.114; H -0.700 -2.855 -0.172; H 0.853 -2.856 -0.312; H -2.239 -0.660 1.922; H -0.889 -1.308 2.497; O 0.193 -2.634 2.966; H 0.232 -2.801 2.000; H 1.008 -2.109 3.130; O -3.842 2.281 1.487; H -4.477 2.823 0.992; H -3.791 2.688 2.367; O -2.028 -3.304 -1.315; H -1.456 -3.472 -2.100; H -2.703 -3.999 -1.293; O -0.261 3.801 -2.340; H -0.350 4.205 -1.449; H -1.166 3.577 -2.606; O -0.166 4.367 0.381; H -0.466 5.073 0.973; H 0.758 4.150 0.646; O -0.044 -3.270 -3.132; H 0.754 -3.573 -2.633; H 0.085 -3.535 -4.055; O 3.722 -1.589 -1.911; H 4.690 -1.597 -1.875; H 3.466 -0.845 -2.508; O 2.002 -3.642 -1.395; H 2.444 -4.467 -1.145; H 2.715 -2.998 -1.619; O 2.256 3.173 0.848; H 3.168 3.351 1.121; H 1.929 2.395 1.379; O 2.392 -0.916 2.925; H 3.091 -0.673 3.550; H 1.904 -0.078 2.708; O 2.604 0.524 -3.184; H 2.259 1.163 -2.516; H 2.725 1.016 -4.009; O -3.885 -0.429 1.310; H -4.702 -0.915 1.498; H -4.075 0.528 1.444"}, {"species": "[Y(NH₂O)(H₂O)₆]²⁺", "spin": "singlet", "coordination_number": 8, "shape": "distorted dodecahedral", "bonds_to_the_centre": [{"donor": "O on N of NH₂O", "B3LYP-D4_lengths_Å": [2.185], "ωB97M-V_bond_orders": [0.58]}, {"donor": "amine N of NH₂O", "B3LYP-D4_lengths_Å": [2.371], "ωB97M-V_bond_orders": [0.35]}, {"donor": "H₂O", "B3LYP-D4_lengths_Å": [2.401, 2.407, 2.431, 2.439, 2.441, 2.452], "ωB97M-V_bond_orders": [0.32, 0.31, 0.29, 0.29, 0.29, 0.28]}], "ωB97M-V_charges_e": {"Y": 1.43, "NH₂O": -0.45, "H₂O, on average": 0.17}, "most_positive_proton": {"on": "O", "ωB97M-V_charge_e": 0.435, "B3LYP-D4_bond_length_Å": 0.971}, "ωB97M-V_levels_eV": {"highest filled": -9.374, "lowest empty": 0.34}, "ωB97M-V_dipole_D": 12.23, "ωB97M-V_SMD_solvation_energy_kJ_per_mol": -911.6, "CCSD_T1_diagnostic": 0.0124, "B3LYP-D4_zero_point_energy_kJ_per_mol": 454.2, "symmetry_number": 1, "searched": {"relaxations by the learned potential": 176, "constitutions ranked by DFT": 32, "forms that DFT began to relax": 9}, "other_forms": [{"form": "[Y(NH₂OH)(OH)(H₂O)₆]²⁺", "spin": "singlet", "shape": "dodecahedral", "donors": {"O on N of NH₂OH": 1, "H₂O": 6, "OH": 1}, "the_ligands'_movable_protons_are_on": {"amine N": 1}, "free_energy_above_it_with_no_outer_waters_kJ_per_mol": {"ωB97M-V": 7.4, "PBE0-D3(BJ)": 9.2, "r²SCAN-D4": 2.7, "LC-ωPBE-D3(BJ)": 10.5}}, {"form": "[Y(NH₂OH)(OH)(H₂O)₅]²⁺", "spin": "singlet", "shape": "capped octahedral", "donors": {"O on N of NH₂OH": 1, "H₂O": 5, "OH": 1}, "the_ligands'_movable_protons_are_on": {"amine N": 1}, "free_energy_above_it_with_no_outer_waters_kJ_per_mol": {"ωB97M-V": 6.3, "PBE0-D3(BJ)": 2.3, "r²SCAN-D4": 3.8, "LC-ωPBE-D3(BJ)": 3.1}}], "B3LYP-D4_harmonic_wavenumbers_cm⁻¹": "62i 41 51 67 79 84 89 97 103 112 112 119 124 134 154 156 157 184 210 222 235 239 256 274 278 297 302 313 317 336 345 427 430 433 448 457 459 465 490 936 1110 1245 1548 1549 1570 1571 1572 1573 1587 3440 3526 3754 3755 3757 3757 3760 3761 3830 3831 3832 3832 3841 3843", "B3LYP-D4_atoms_Å": "Y 0.000 0.000 0.000; N -0.547 1.587 -1.674; O 0.696 0.908 -1.861; H -1.156 1.414 -2.479; H -0.379 2.596 -1.618; O -1.722 -1.286 -1.083; O 0.392 1.950 1.346; O 0.041 -1.519 1.898; O -2.097 0.661 1.055; O 0.945 -2.043 -0.971; O 2.361 0.080 0.617; H -2.634 -1.289 -0.754; H -1.512 -2.203 -1.323; H -0.312 2.271 1.931; H 1.225 2.046 1.833; H -0.575 -2.270 1.913; H 0.010 -1.139 2.790; H -2.813 0.976 0.480; H -2.507 0.005 1.640; H 1.446 -2.610 -0.361; H 1.537 -1.895 -1.726; H 2.969 0.213 -0.128; H 2.706 -0.693 1.092", "forms_compared_with_outer_waters": {"about": "Each is from its own search, and as DFT left it. Their free energies are by ωB97M-V and the learned potential's vibrations, and are unsure by about 10 kJ/mol. ", "forms": [{"form": "[Y(NH₂O)(H₂O)₆]²⁺", "spin": "singlet", "shape": "dodecahedral", "donors": {"amine N of NH₂O": 1, "O on N of NH₂O": 1, "H₂O": 6}, "free_energy_kJ_per_mol": 0}, {"form": "[Y(NH₂OH)(OH)(H₂O)₆]²⁺", "spin": "singlet", "shape": "square antiprismatic", "donors": {"O on N of NH₂OH": 1, "H₂O": 6, "OH": 1}, "the_ligands'_movable_protons_are_on": {"amine N": 1}, "free_energy_kJ_per_mol": 11}, {"form": "[Y(NH₂OH)(OH)(H₂O)₇]²⁺", "spin": "singlet", "shape": "tricapped trigonal prismatic", "donors": {"O on N of NH₂OH": 1, "H₂O": 7, "OH": 1}, "the_ligands'_movable_protons_are_on": {"amine N": 1}, "free_energy_kJ_per_mol": 28}]}, "its_clusters_with_outer_waters": [{"hydrogen_bonds_given_to_the_outer_waters": 11, "hydrogen_bonds_taken_from_them": 6, "ωB97M-V_charge_on_them_e": 0.38, "B3LYP-D4_bonds_to_the_centre_Å": {"O on N of NH₂O": [2.247], "amine N of NH₂O": [2.412], "H₂O": [2.394, 2.407, 2.408, 2.423, 2.439, 2.463]}, "ωB97M-V_chemical_potential_less_that_with_no_outer_waters_kJ_per_mol": -28.7}], "the_first_cluster's_B3LYP-D4_atoms_Å": "Y 0.000 0.000 0.000; N -0.498 1.713 -1.623; O 0.798 1.129 -1.771; H -1.017 1.579 -2.495; H -0.393 2.719 -1.466; O -1.496 -1.172 -1.478; O 0.104 2.070 1.256; O 0.048 -1.569 1.826; O -2.175 0.477 0.879; O 1.220 -1.897 -0.928; O 2.264 0.284 0.927; H -2.448 -0.923 -1.373; H -1.439 -2.153 -1.421; H -0.787 2.370 1.490; H 0.619 2.050 2.096; H -0.657 -2.270 1.772; H -0.002 -1.184 2.736; H -2.951 0.305 0.305; H -2.417 0.248 1.814; H 1.904 -2.217 -0.298; H 1.649 -1.848 -1.827; H 2.772 0.892 0.328; H 2.755 -0.558 1.003; O 2.642 -2.430 1.341; H 1.748 -2.342 1.740; H 3.057 -3.211 1.737; O -0.781 -3.768 -1.049; H 0.086 -3.296 -1.037; H -0.701 -4.489 -1.691; O -1.781 -3.518 1.496; H -2.676 -3.154 1.428; H -1.520 -3.734 0.571; O -3.947 -0.069 -1.175; H -3.918 0.457 -2.018; H -4.765 -0.587 -1.201; O -2.671 -0.121 3.466; H -1.767 -0.141 3.858; H -3.142 0.580 3.942; O -1.476 -0.387 -4.191; H -1.402 -0.743 -3.279; H -0.583 -0.019 -4.374; O 2.361 -1.811 -3.356; H 1.986 -1.014 -3.810; H 2.083 -2.567 -3.895; O -0.039 -0.349 4.259; H 0.648 0.341 4.089; H 0.252 -0.841 5.042; O 1.757 1.466 3.340; H 2.438 1.998 3.777; H 2.192 1.008 2.581; O -3.521 1.295 -3.479; H -2.783 0.743 -3.845; H -4.216 1.275 -4.153; O 3.087 2.137 -0.838; H 3.778 1.939 -1.487; H 2.229 1.900 -1.284; O 1.179 0.469 -4.257; H 1.623 1.166 -4.762; H 1.090 0.807 -3.310"}], "run_times": ["a search by a learned potential (OrbMol-v2, with a cheap continuum), with single points and forces by B3LYP-D4 in C-PCM water in PySCF, 2 runs (29 to 33 atoms): 885 to 1,074 s each on 8 vCPUs (AMD EPYC).", "relaxation of the likeliest forms by B3LYP-D4 in C-PCM water, in PySCF (33 atoms): 741 s on 16 vCPUs (AMD EPYC).", "a search by a learned potential (OrbMol-v2, with a cheap continuum), with single points by B3LYP-D4 in C-PCM water in PySCF (3 atoms): 18 s on 8 vCPUs (AMD EPYC).", "relaxation of the likeliest forms by B3LYP-D4 in C-PCM water, in PySCF (3 atoms): 17 s on 4 vCPUs (AMD EPYC).", "vibrations by B3LYP-D4 in C-PCM water, in PySCF (3 atoms): 5 s on 4 vCPUs (AMD EPYC).", "def2-TZVPD single points in PySCF, in four functionals in SMD water, and in ωB97M-V also in C-PCM and a vacuum, 10 runs (3 to 30 atoms): 11 to 1,600 s each on 4 vCPUs (AMD EPYC, Intel Xeon).", "vibrations by B3LYP-D4 in C-PCM water, in PySCF, 7 runs (23 to 30 atoms): 566 to 1,614 s each on 16 vCPUs (AMD EPYC, Intel Xeon).", "relaxation of the likeliest forms by B3LYP-D4 in C-PCM water, in PySCF, 2 runs (29 to 30 atoms): 344 to 1,048 s each on 8 vCPUs (AMD EPYC).", "a search of outer waters by a learned potential (OrbMol-v2, with a cheap continuum), 5 runs (59 to 66 atoms): 650 to 1,340 s each on 32 vCPUs (AMD EPYC, Intel Xeon).", "relaxation with outer waters by B3LYP-D4 in C-PCM water, in PySCF, 3 runs (59 to 63 atoms): 914 to 1,323 s each on 16 vCPUs (AMD EPYC).", "def2-TZVPD single points in PySCF, in three functionals in SMD water, 5 runs (59 to 66 atoms): 805 to 1,240 s each on 32 vCPUs (AMD EPYC, Intel Xeon).", "relaxation with outer waters by B3LYP-D4 in C-PCM water, in PySCF, 2 runs (65 to 66 atoms): 1,250 to 1,812 s each on 32 vCPUs (AMD EPYC, Intel Xeon).", "vibrations with outer waters by B3LYP-D4 in C-PCM water, in PySCF, 6 runs (59 to 63 atoms): 2,153 to 2,984 s each on 32 vCPUs (AMD EPYC, Intel Xeon).", "a search for forms with more bound waters by a learned potential (OrbMol-v2, with a cheap continuum), with single points by B3LYP-D4 in C-PCM water in PySCF (29 atoms): 84 s on 8 vCPUs (AMD EPYC)."]}